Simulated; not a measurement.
{"formula": "RbAg2VS4", "space_group": "Ama2", "property": "refractive index and optical absorption", "method": {"name": "r²SCAN+rVV10 by independent particles, moved to HSE06's gap, without excitons, local fields, phonons or spin–orbit coupling", "program": "dft", "known_error": "In our tests on 54 crystals with direct gaps over 1.2 eV, it missed the refractive index measured below the gap by 3% on average, while Abbe numbers were about a quarter too high, and absorption near the edge was often only half the measured."}, "notes": ["The onsets share the error of HSE06's gap. In our tests on nine compounds of Cu with an early transition metal, HSE06 was usually too wide, by 0.3 eV on average, and in two such oxides of Ag it was within 0.25.", "Coordinates of k are in the reciprocal axes of the conventional cell.", "The remaining notes are on the crystal's structure and ground state.", "r²SCAN+rVV10 puts Cu's and Ag's filled d levels too high, so such a compound's gap is typically 0.6 to 1.1 eV too narrow, and can close."], "caution": "Some of these results are doubtful; see the notes after them.", "structure": {"cell": {"a": 7.495, "b": 18.667, "c": 5.805}, "sites": [["Rb", "4b", 0.25, 0.1765, 0], ["Ag", "4a", 0, 0, 0.3367], ["Ag", "4b", 0.25, 0.3827, 0.2524], ["V", "4b", 0.25, 0.3822, 0.752], ["S", "4b", 0.25, 0.2867, 0.5465], ["S", "4b", 0.25, 0.4813, 0.5405], ["S", "8c", 0.0055, 0.3744, 0.9632]], "relaxed_in": "r²SCAN+rVV10", "starting_structure": "a calculated one from the Open Quantum Materials Database"}, "values": {"refractive_index_at_long_wavelengths": 2.43, "electronic_permittivity": 5.88, "refractive_index_at_589_nm": 2.98, "refractive_index_at_589_nm_by_polarisation": {"along a": 2.89, "along b": 3.05, "along c": 3.0}, "birefringence_at_long_wavelengths": 0.116, "birefringence_at_589_nm": 0.166, "abbe_number": null, "onset_of_direct_absorption_at_1_per_μm_eV": 2.1, "onset_above_band_gap_eV": 0.21, "onset_of_direct_absorption_at_10_per_μm_eV": 2.24, "direct_absorption_at_589_nm_per_μm": 1.0, "efficiency_of_an_ideal_solar_cell_0.5_μm_thick_by_direct_absorption_percent": 18.8}, "ground_state": {"method": "r²SCAN+rVV10", "program": "dft", "energy_above_hull_meV_per_atom": 13, "magnetic_order": "none"}, "notes_on_the_results": {"notes": ["Every transition is moved up by 0.78 eV, which makes the least direct gap 2.00 eV, as in HSE06. The band gap in HSE06 is 1.90 eV, and without phonons nothing is absorbed between the two.", "The transition across r²SCAN+rVV10's least direct gap, at a point near k = (0.06, 0.08, 0.47), is weak: its Kane energy 2|p|²/m is 0.01 eV, as a mean over polarisations (0.01 along a, 0.00 along b and 0.03 along c). No transition at that point up to 3.0 eV higher has a mean Kane energy of 1 eV.", "The polarisations' onsets lie close together: their spread, from where one reaches 1 per μm to where all do, is 0.01 eV.", "Up to 9 eV, the mean ε₂, smoothed by 0.1 eV, has peaks of 5.0 at 3.2 eV, 5.8 at 5.3 eV and 4.1 at 7.1 eV.", "Light of 589 nm lies above the direct gap, so the index there is the real part of a complex one, which we haven't tested and which can change fast with the wavelength. The mean index rises by 0.0518 from 656 to 486 nm, for an Abbe number of 38.4, which doesn't count, since the crystal absorbs at or near those wavelengths.", "Sunlight (AM1.5G) offers 17.0 mA/cm² above the band gap of 1.90 eV, of which a film 500 nm thick on a mirror, with no reflection at its front, absorbs 12.8 by direct transitions. With only the radiative loss of a perfect absorber with that gap, a film's efficiency would be 18.8%."]}, "run_times": {"this_property": ["HSE06 single point with band energies (16 atoms, 48 k-points, bands at 3 k-points): 42 s on 32 vCPUs (Intel Xeon).", "r²SCAN+rVV10 single point with independent-particle optics (16 atoms, 48 k-points, 168 bands, k·p interpolation between the k-points): 2.5 min on 4 vCPUs (Intel Xeon).", "r²SCAN+rVV10 single point with independent-particle optics (16 atoms, 48 k-points, 1 k-point for the optics, 35 empty bands): 1.9 min on 4 vCPUs (Intel Xeon).", "Together these used 40 vCPU-minutes."]}}